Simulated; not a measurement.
{"formula": "AlAs3O9", "space_group": "Cc", "property": "orbital make-up of the electronic states", "method": {"name": "r²SCAN, with Löwdin's projections of the states", "program": "our DFT code", "known_error": "In our tests on 61 crystals, our DFT code and VASP agreed within 0.05 eV on a centre and 1 point on a share nine times in ten, but another choice of orbitals often changes a share by 10 to 60% of itself, and typically moves a centre by 0.1 eV, or by 0.3 for an early metal's d and 0.7 for a metal's p."}, "notes": ["Our DFT code projects the states on free atoms' orbitals, made orthogonal by Löwdin's method, and our own script averages over energy, so counts and shares are approximate.", "A shell's centre is the mean energy of the middle 80% of its filled states, over all its element's atoms, and its marks are the means around their 10% and 90% points. Its count includes its share of the bonds, so a formally empty shell has one too.", "What a shell has below the lowest energy that is counted, as in the 2s bands of N, O and F, is left out, so its count can be short.", "Energies are from the valence-band top, and states are counted down to −12 eV, or −17 for As 4s. A shell may have gaps between its marks, so its centre is a mean and needn't be a level. Weight in a distant band can pull a mark far out, and the centre too.", "The shares of the highest filled and the lowest empty state are means over any states that are degenerate with them. Those within 0.3 eV can differ, since a flatter band nearby can outweigh that state.", "The rest of the states lies in shells that aren't named, such as most elements' outer s, or in no orbital, as between the atoms.", "The remaining notes are on the crystal's structure and ground state.", "The gap in r²SCAN is typically 20 to 30% too narrow, by our tests."], "values": {"filled_shells": {"Al 3p": {"electrons_per_atom": 0.7, "centre_eV": -4.7, "lower_mark_eV": -7.6, "upper_mark_eV": -1.9}, "As 4s": {"electrons_per_atom": 0.5, "centre_eV": -9.21, "lower_mark_eV": -11.0, "upper_mark_eV": -5.2}, "As 4p": {"electrons_per_atom": 1.2, "centre_eV": -5.15, "lower_mark_eV": -8.5, "upper_mark_eV": -2.0}, "O 2p": {"electrons_per_atom": 5.0, "centre_eV": -2.58, "lower_mark_eV": -6.9, "upper_mark_eV": -0.5}}, "shares_within_0.3_eV_of_the_valence_band_top_percent": {"O 2p": 97, "As 4p": 1, "the rest": 2}, "shares_within_0.3_eV_of_the_conduction_band_bottom_percent": {"As 4s": 40, "O 2p": 29, "As 4p": 2, "Al 3p": 1, "the rest": 28}, "shares_of_the_highest_filled_state_percent": {"O 2p": 97, "As 4p": 1, "the rest": 2}, "shares_of_the_lowest_empty_state_percent": {"As 4s": 41, "O 2p": 27, "As 4p": 1, "the rest": 31}}, "structure": {"cell": {"a": 13.337, "b": 6.591, "c": 9.596, "beta": 126.55}, "sites": [["Al", "4a", 0, 0.233, 0], ["As", "4a", 0.1271, 0.1036, 0.8158], ["As", "4a", 0.2391, 0.468, 0.7317], ["As", "4a", 0.3711, 0.0826, 0.681], ["O", "4a", 0.0114, 0.106, 0.8326], ["O", "4a", 0.1123, 0.038, 0.1647], ["O", "4a", 0.145, 0.3515, 0.7758], ["O", "4a", 0.1455, 0.3772, 0.0721], ["O", "4a", 0.2688, 0.2813, 0.6321], ["O", "4a", 0.2768, 0.077, 0.0062], ["O", "4a", 0.3613, 0.4411, 0.4152], ["O", "4a", 0.4064, 0.0384, 0.3544], ["O", "4a", 0.4823, 0.1678, 0.6705]], "relaxed_in": "r²SCAN", "starting_structure": "a calculated one from the Alexandria database"}, "ground_state": {"method": "r²SCAN", "program": "our DFT code", "energy_above_hull_meV_per_atom": 29, "magnetic_order": "none"}, "run_times": {"this_property": ["Our DFT code, r²SCAN single point with density of states (26 atoms, 5×5×5 k-mesh, 10×10×10 k-mesh for the density of states): 2.0 min on 16 vCPUs (AMD EPYC)."]}}